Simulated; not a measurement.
{"step": "CH3CH2OH* + F* → CH3CH2O* + HF*", "face": "W(110)", "about": "Part of a network of reactions for the thermal atomic layer deposition of W on itself. The slab was cut from the crystal at rev-vdW-DF2's lattice (a = 3.172 Å), and is 6.7 Å thick, with its lowest 50% of atoms held. In rev-vdW-DF2's tests of this slab with Cl, CO and an adatom, a finer k-mesh than the energies' moved an energy of adsorption by up to 0.04 eV (2.1%), a wider cell (where the site was the same) by 0.010 eV (0.5%), and more held layers by 0.02 eV (0.8%), where the percentages are of those energies' mean size.", "method": "Plane-wave PAW DFT in our DFT code. rev-vdW-DF2 made the structures and vibrations, from starts that learned potentials proposed, and r²SCAN+rVV10, optB88-vdW and RPBE are single points on those structures. optB88-vdW is close kin to rev-vdW-DF2, so their agreement shows little, and RPBE has no dispersion, so it binds large fragments too weakly. A star marks what is adsorbed. Each fragment is alone in its cell on a clean face, where a film that grows is crowded and rough. Energies are electronic, with no zero-point energy unless they say so. The slab is W64, with its lowest 32 atoms held, in a cell of 1.14 nm² by 25 Å, with a dipole correction. Its k-mesh is 3×3 for structures and 3×3 for energies, which are extrapolated from a Gaussian smearing of 0.2 eV. Each energy had a search for lower electronic states. rev-vdW-DF2's also tested for a magnet, and the other methods have spin only where it found one. Wavenumbers are with the slab held still, so by the reduced mass the stretch of a bond to one of its atoms is too low, by up to about half where that atom is much the lighter. Reactants and products are each at their lowest found, and apart, from runs that aren't among those timed here. Atoms count as bonded within 1.22 times the sum of their covalent radii plus 0.1 Å, and hollows of different stacking aren't told apart.", "search": "The learned potential PET-MAD began 18 scans and 40 guesses with the bonds half made, and refined the lowest, which it also tried at 24 other places. Another learned potential climbed from 32 copies of the lowest tops. DFT tried 3 of the lowest paths, and a lower one may exist. Moves between sites and conformers are taken to be faster than the step. One calculator jumped between all these structures, which is the likely cause of any warning on its trajectory's energy.", "known_errors": ["Against 15 barriers of small molecules on Ru, Rh, Ir and NiAl, derived from measurements (three are those of functionals that match molecular beams, one of them RPBE), the mean absolute error was 0.41 eV (46% of the mean size) in rev-vdW-DF2, 0.50 (55%) in r²SCAN+rVV10, 0.35 (39%) in optB88-vdW and 0.16 (18%) in RPBE. On average rev-vdW-DF2 put the 7 from the gas 0.56 eV (77%) too low, the 5 splittings on the surface 0.29 eV (31%) too low and the 3 recombinations 0.28 eV (22%) too high. In rev-vdW-DF2, 29 differences between them of over 0.2 eV (0.87 on average) were 58% off, and 86% had the right sign. So rev-vdW-DF2 missed our pass mark (0.2 eV and 25%, with differences under 50% off and 85% right in sign). RPBE met it. Trends between faces are barely tested. No measured case had a halogen, a precursor or a large ligand, or was on Mo or a silicide.", "A random 162 steps were searched again on PET-MAD alone, about three times as hard and from another seed. In rev-vdW-DF2 its top was over 0.1 eV lower (about 14% of a typical barrier) in 24, and that much higher in 11. Only 10 of the lower ones were converged saddles that lead to the products, and those were at most 0.5 eV lower.", "As a test of the program alone, VASP made r²SCAN+rVV10 single points on the same structures for 1099 steps of smaller fragments without spin. Its barriers differed from our DFT code's by a mean 0.004 eV (0.6% of their mean size), and by at most 0.03."], "outcome": "The top is a saddle that was converged on DFT's forces, with a negative curvature along its mode. DFT relaxations from its two sides gave the structures before and after it. Those could stop at 0.05 eV/Å, so either may be a shelf and no true minimum.", "top_above_the_reactants_eV": {"r²SCAN+rVV10": 0.39, "optB88-vdW": 0.38, "RPBE": 0.44}, "reaction_energy_eV": {"rev-vdW-DF2": 0.09, "r²SCAN+rVV10": 0.09, "optB88-vdW": 0.14, "RPBE": 0.19, "range": "0.10 eV, 78% of their mean size (0.05 eV without RPBE)", "signs": "agree"}, "rates": {"about": "By transition-state theory, at kT/h over the highest in free energy of the top and the two sides, with no tunnelling, diffusion or count of equivalent paths. Where two fragments meet, a constant is per site, and is to be multiplied by both coverages. The adsorbate's atoms vibrate harmonically on a rigid slab, with imaginary modes and those under 50 cm⁻¹ raised to that, which understates the entropy of what is loosely bound.", "°C": [200, 300, 400], "forward": {"rev-vdW-DF2_zero_point_change_to_the_top_eV": -0.09, "rev-vdW-DF2_prefactor_over_the_top_at_300_°C_per_s": "4.6e+12", "log10_rate_constant_per_s": {"rev-vdW-DF2": [9.9, 10.4, 10.8], "r²SCAN+rVV10": [9.4, 10.0, 10.5], "optB88-vdW": [9.5, 10.1, 10.5], "RPBE": [8.9, 9.6, 10.1], "range": [1.0, 0.8, 0.7], "range_without_RPBE": [0.5, 0.4, 0.3]}}, "backward": {"rev-vdW-DF2_zero_point_change_to_the_top_eV": -0.02, "rev-vdW-DF2_prefactor_over_the_top_at_300_°C_per_s": "2.2e+12", "log10_rate_constant_per_s": {"rev-vdW-DF2": [9.8, 10.2, 10.6], "r²SCAN+rVV10": [9.4, 9.9, 10.3], "optB88-vdW": [10.0, 10.4, 10.7], "RPBE": [9.9, 10.3, 10.7], "range": [0.6, 0.5, 0.4], "range_without_RPBE": [0.6, 0.5, 0.4]}}}, "in_rev-vdW-DF2": {"apart": {"CH3CH2OH*": "O to 1 W", "F*": "F to 2 W", "CH3CH2O*": "O to 3 W", "HF*": "F to 1 W"}, "along_the_path": {"before": {"eV_against_the_top_on_the_structures_mesh": -0.62, "parting_O8–H9_Å": 1.03, "forming_H9–F10_Å": 1.45, "bonded": "O to 2 W; F to 1 W"}, "top": {"eV_against_the_top_on_the_structures_mesh": 0.0, "parting_O8–H9_Å": 2.4, "forming_H9–F10_Å": 0.97, "bonded": "O to 2 W; F to 1 W"}, "after": {"eV_against_the_top_on_the_structures_mesh": -0.04, "parting_O8–H9_Å": 3.47, "forming_H9–F10_Å": 0.97, "bonded": "O to 2 W"}}, "at_the_top": {"bonds_to_the_slab_Å": {"O8–W(s)": [2.12, 2.12], "F10–W(s)": [2.46]}, "own_bonds_Å": {"C1–C5": 1.51, "C5–O8": 1.45}, "bader_charge_e": -0.7, "bader_charges_e": {"C1": 0.02, "C5": 0.45, "O8": -1.13, "F10": -0.73}, "work_function_eV": {"clean": 5.02, "with_it": 4.48}, "d_band_centre_of_the_bonded_atoms_when_clean_eV": 0.0, "largest_move_of_a_slab_atom_Å": 0.09, "wavenumbers_cm-1": "187i 56 73 99 102 117 141 203 230 266 355 495 540 772 857 986 1072 1117 1239 1319 1357 1418 1429 1444 2753 2936 2961 3009 3018 3203", "structure_Å": "C1 0.00 0.00 3.76; H2 -0.97 -0.10 3.25; H3 0.01 -0.69 4.62; H4 0.10 1.03 4.15; C5 1.14 -0.34 2.83; H6 1.07 -1.40 2.48; H7 2.12 -0.22 3.31; O8 1.13 0.53 1.68; H9 0.51 2.79 2.22; F10 1.35 3.20 2.46; W(s) -0.27 0.65 0.08; W(s) 2.52 0.58 0.07; W(s) 1.59 3.27 0.02"}}, "notes_on_the_results": {"doubts": ["The minimum just before the top, with the reactants side by side, lies 0.28 eV below them apart, so the barrier from there is that much higher."]}, "run_times": ["a search for a fragment's poses with the learned potential PET-MAD (73 atoms): 358 s on 16 vCPUs (Intel Xeon).", "a search for a step's saddles with the learned potential PET-MAD (74 atoms): 1,930 s on 16 vCPUs (AMD EPYC).", "rev-vdW-DF2 search for a saddle and its ends in our DFT code, with the learned potential PET-MAD choosing the steps, 2 runs (74 atoms): 232 to 4,153 s each on 16 vCPUs (AMD EPYC, Intel Xeon).", "rev-vdW-DF2 relaxation of a slab in our DFT code (64 atoms): 78 s on 16 vCPUs (Intel Xeon).", "rev-vdW-DF2 single point on a slab in our DFT code, with a search for lower electronic states, 3 runs (64 to 74 atoms): 122 to 503 s each on 16 vCPUs (AMD EPYC, Intel Xeon).", "r²SCAN+rVV10 single point on a slab in our DFT code, with a search for lower electronic states, 2 runs (64 to 74 atoms): 151 to 528 s each on 16 vCPUs (AMD EPYC, Intel Xeon).", "optB88-vdW single point on a slab in our DFT code, with a search for lower electronic states, 2 runs (64 to 74 atoms): 45 to 96 s each on 16 vCPUs (AMD EPYC).", "RPBE single point on a slab in our DFT code, with a search for lower electronic states, 2 runs (64 to 74 atoms): 29 to 102 s each on 16 vCPUs (AMD EPYC, Intel Xeon).", "searches for saddles and their ends with a learned potential, and not DFT (74 atoms): 34 s on one shared H100.", "rev-vdW-DF2 force constants of an adsorbate by finite differences in our DFT code, 2 runs (74 atoms): 800 to 3,258 s each on 16 vCPUs (AMD EPYC, Intel Xeon)."]}